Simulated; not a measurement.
{"formula": "Ca3AuAl3", "space_group": "C2/m", "property": "Bader charges", "method": {"name": "r²SCAN, with Bader's analysis of the density", "program": "our DFT code", "known_error": "In our tests on over 100 crystals, our DFT code's and VASP's mean charges of an element differed by 0.01 e in the median, and by about 0.3 e at most, in perchlorates, where our DFT code's match a calculation with all the electrons."}, "notes": ["Sites are numbered by element in the order of the structure's list, and are given only where an element's atoms differ by 0.05 e or more.", "A Bader charge is not an oxidation state: in a salt it's usually smaller, and in an alloy it also counts how the atoms share the space.", "Our own script averages the atoms' charges, and gives any maximum of the density on a bond between two like atoms of a non-metal or metalloid to those atoms.", "Electrons between the atoms, as in an electride, count as an atom's unless the density has a maximum there.", "The values leave out spin–orbit coupling."], "structure": {"cell": {"a": 11.115, "b": 4.547, "c": 15.009, "beta": 110.13}, "sites": [["Ca", "4i", 0.0249, 0, 0.3831], ["Ca", "4i", 0.1064, 0, 0.922], ["Ca", "4i", 0.2492, 0, 0.2322], ["Au", "4i", 0.2544, 0, 0.6062], ["Al", "4i", 0.3493, 0, 0.4621], ["Al", "4i", 0.3998, 0, 0.9217], ["Al", "4i", 0.4514, 0, 0.7625]], "relaxed_in": "r²SCAN", "starting_structure": "a calculated one from the Alexandria database"}, "values": {"mean_charges_e": {"Ca": 1.35, "Au": -2.65, "Al": -0.47}, "charges_of_unlike_sites_e": {"Al1": 0.74, "Al2": -1.37, "Al3": -0.77}, "mean_basin_volumes_Å3": {"Ca": 15.9, "Au": 38.7, "Al": 30.6}}, "ground_state": {"method": "r²SCAN", "program": "our DFT code", "energy_above_hull_meV_per_atom": 62, "magnetic_order": "none"}, "run_times": {"this_property": ["Our DFT code, r²SCAN single point with Bader charges (14 atoms, 288 k-points): 22 s on 16 vCPUs (AMD EPYC)."]}}